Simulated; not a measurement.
{"material": "amorphous Si₆₈Ca₃₂ oxynitride with 58% N", "nominal_atomic_percent": {"Ca": 13.9, "N": 32.81, "O": 23.76, "Si": 29.54}, "how_its_cells_were_made": "The learned potential PET-MAD-S 1.6 cooled 6 melts of about 99 atoms (starting temperature 3900 to 4400 K) at 85 to 96 K/ps, with its pressure corrected to DFT's, to 45% of their starting temperature, and then to 300 K in a few ps. VASP, in r²SCAN+rVV10 without spin, then relaxed each glass's atoms and volume at 0 K. Springs kept the hot anions from pairing. So fast a quench leaves more disorder than a real glass has, and the composition may really crystallise or unmix.", "cell": "Number 3 of 6. One cell's values scatter about the glass's.", "atoms_in_the_cell": {"Ca": 15, "N": 34, "O": 24, "Si": 30}, "structure": {"method": "A learned potential's quench, last relaxed in r²SCAN+rVV10 by our DFT code.", "cubic_cell_side_angstrom": 10.892, "positions_angstrom": {"Ca": [[6.35, 6.83, 7.39], [4.45, 7.58, 4.83], [9.23, 9.09, 7.09], [4.03, 5.07, 1.41], [10.43, 1.65, 10.28], [3.68, 0.97, 7.0], [5.96, 10.52, 9.71], [8.02, 4.02, 10.77], [2.96, 5.45, 8.65], [9.78, 10.56, 2.28], [0.47, 6.45, 6.67], [1.69, 10.03, 9.18], [5.66, 1.9, 1.79], [2.45, 3.86, 4.1], [9.55, 3.52, 6.73]], "N": [[1.98, 8.08, 0.2], [7.27, 7.39, 5.1], [4.24, 6.44, 10.46], [4.28, 1.79, 9.45], [3.19, 3.64, 6.68], [7.95, 8.85, 9.36], [0.46, 8.41, 5.47], [9.03, 7.75, 0.54], [5.39, 8.9, 6.67], [4.84, 3.11, 3.9], [0.78, 2.65, 5.78], [2.48, 3.83, 10.44], [1.9, 1.14, 0.06], [1.7, 0.05, 4.92], [7.05, 6.14, 9.81], [5.59, 3.96, 0.06], [9.76, 3.64, 3.43], [2.7, 9.63, 7.05], [5.87, 2.67, 6.52], [9.93, 0.71, 4.48], [4.09, 9.03, 9.3], [7.14, 4.7, 4.07], [7.02, 2.32, 9.14], [5.2, 4.49, 8.5], [9.41, 5.44, 5.48], [1.25, 10.3, 2.09], [5.07, 0.46, 5.15], [0.46, 5.7, 10.38], [1.1, 2.01, 2.93], [7.37, 1.91, 4.21], [7.61, 10.14, 5.29], [9.1, 6.23, 3.09], [2.44, 8.47, 3.4], [0.15, 7.93, 2.46]], "O": [[0.16, 10.34, 7.3], [0.02, 3.57, 0.87], [3.32, 0.51, 2.66], [1.89, 4.98, 1.95], [9.62, 1.65, 1.51], [5.94, 8.93, 3.27], [8.52, 8.81, 3.0], [6.12, 10.67, 1.16], [4.51, 5.74, 3.5], [9.78, 6.06, 8.18], [9.84, 10.45, 10.81], [1.78, 2.0, 8.41], [1.66, 7.22, 8.53], [0.85, 4.42, 7.82], [5.28, 5.17, 5.84], [9.76, 3.59, 9.23], [8.36, 1.52, 6.67], [3.89, 7.01, 7.19], [7.49, 3.18, 1.85], [4.17, 8.83, 1.19], [10.71, 8.46, 9.5], [6.48, 8.07, 0.78], [6.34, 0.26, 7.54], [0.83, 5.98, 4.24]], "Si": [[10.56, 2.71, 2.23], [8.41, 0.83, 5.08], [10.57, 4.97, 9.02], [8.09, 6.05, 4.55], [5.47, 2.99, 9.54], [1.93, 0.92, 1.71], [9.38, 9.02, 10.29], [7.97, 3.35, 3.36], [3.76, 8.05, 10.63], [0.91, 7.3, 9.93], [3.94, 8.62, 7.6], [5.71, 1.99, 4.87], [4.83, 3.99, 6.92], [5.7, 9.2, 1.64], [1.56, 8.64, 1.76], [2.7, 2.26, 9.93], [1.67, 3.11, 7.14], [7.52, 7.59, 10.5], [6.01, 10.32, 6.09], [9.39, 7.59, 2.18], [1.3, 4.54, 0.52], [1.25, 9.78, 6.21], [5.46, 4.67, 4.24], [0.57, 1.37, 4.64], [7.36, 8.8, 4.18], [2.36, 10.27, 3.5], [0.92, 7.72, 4.01], [5.54, 5.44, 10.0], [10.19, 5.25, 3.98], [6.94, 1.8, 7.56]]}}, "density": {"method": "The volume that VASP's r²SCAN+rVV10 gave after the learned potential's quench.", "known_error": "It was 4% from the measured density (root mean square) in 45 oxide glasses and dense films.", "g_per_cm3": 2.96}, "thermal_conductivity": {"method": "Calculated by the harmonic theory of Allen and Feldman, in r²SCAN+rVV10 without spin, by our plane-wave PAW DFT code. That relaxed the cell's atoms again at its volume, to 0.003 eV/Å, and found its force constants by perturbation theory, at 500 eV and Γ. They were interpolated to 4×4×4 wavevectors, with the long-ranged forces of the Born charges. A mode's diffusivity sums its couplings to the others by the heat flux, and we gave that sum's delta function a Gaussian's standard deviation of 1.4 meV, which is four spacings of the lower half of the modes. The modes have Bose–Einstein statistics, and the structure is frozen at every temperature. Anharmonicity, the long free paths of sound waves, any electrons' heat and a film's interfaces are left out.", "known_error": "It usually reads low, and it failed its check on films. For about 55 bulk oxide glasses at room temperature, it gave a median 0.8 of the measured value, and 0.65 to 1.1 for eight in ten. About a quarter of those were measured as diffusivities, which we multiplied by our own heat capacities. For 19 oxide and nitride films the median was 0.8 too, but that range was 0.5 to 1.6, and it predicted the changes between one laboratory's films no better than assuming none. In–Zn and In–Ga–Zn oxides read 0.45 to 0.75, and no oxide of Hf or Zr could be checked. Other temperatures are nearly unchecked, and the cold values can be much lower still, as Si₃N₄'s was at 100 K.", "at_300_k_w_per_m_k": 0.99, "along_x_y_and_z_at_300_k_w_per_m_k": [0.907, 1.06, 0.999], "by_temperature_w_per_m_k": {"100 K": 0.451, "150 K": 0.657, "200 K": 0.804, "250 K": 0.911, "300 K": 0.99, "400 K": 1.1, "500 K": 1.16, "600 K": 1.2}}, "dielectric_response": {"method": "Perturbation theory in r²SCAN+rVV10 by our DFT code, on a shifted 2×2×2 mesh, with the ions' part from the harmonic modes at Γ. One soft mode can dominate that part in a cell.", "known_error": "These weren't themselves checked against measurements. In 356 oxide cells both constants were a median 2% above those of a method in VASP, whose static constant erred by about 25% against measured oxides. That one was 1.6 to 1.8 times too high for five of nine films with much La or Zr, and only 0.4 to 0.6 of the four highest measured constants, those of Nb₂O₅, SrTa₂O₆, LaLuO₃ and a bismuth borate.", "electronic_dielectric_constant": 3.52, "static_dielectric_constant": 10.8, "mean_born_charges_e": {"Ca": 2.4, "N": -2.36, "O": -1.99, "Si": 3.06}}, "run_times": ["r²SCAN+rVV10 relaxation, perturbation theory with a field and Allen–Feldman sums in our DFT code (103 atoms): 435 s on 16 vCPUs (AMD EPYC)."]}